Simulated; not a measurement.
{"formula": "Rb3K2IO6", "space_group": "C2/m", "property": "spin–orbit splittings at the band edges", "method": {"name": "r²SCAN with spin–orbit coupling", "program": "dft", "known_error": "In our tests on 11 semiconductors with no atom heavier than tellurium, r²SCAN's split-off energies were typically 5% under the measured ones (in Carrier and Wei, arXiv:cond-mat/0403409), while its gaps are usually too narrow, and its spin splittings have had only one test against measurement (Sakano et al., arXiv:1205.3005)."}, "notes": ["The bands, and so the gap, were made self-consistent with spin–orbit coupling, with no atom moved.", "The crystal has an inversion, which with time reversal keeps every level twofold, so no band's spins are split.", "Coordinates of k are in the reciprocal axes of the conventional cell.", "The remaining notes are on the crystal's structure and ground state.", "The gap in r²SCAN is typically 20 to 30% too narrow, by our tests."], "values": {"r²SCAN_gap_without_the_coupling_eV": 2.39, "r²SCAN_gap_with_the_coupling_eV": 2.4, "valence_top_at": "near k = (0.38, 0.61, 0.12)", "conduction_bottom_at": "Γ", "valence_spin_splitting_meV": 0, "valence_spin_splitting_coefficient_α_eV_Å": 0, "conduction_spin_splitting_meV": 0, "conduction_spin_splitting_coefficient_α_eV_Å": 0}, "structure": {"cell": {"a": 6.507, "b": 11.102, "c": 6.475, "beta": 109.46}, "sites": [["Rb", "2a", 0, 0, 0], ["Rb", "4g", 0, 0.3252, 0], ["K", "4h", 0, 0.1653, 0.5], ["I", "2d", 0, 0.5, 0.5], ["O", "4i", 0.3229, 0, 0.6842], ["O", "8j", 0.1814, 0.378, 0.6794]], "relaxed_in": "r²SCAN", "starting_structure": "a calculated one from the Alexandria database"}, "ground_state": {"method": "r²SCAN", "program": "dft", "energy_above_hull_meV_per_atom": 1, "magnetic_order": "none"}, "notes_on_the_results": {"notes": ["Without the coupling, the valence edge at the zone-boundary point k = (0, 1, 0.5) has three levels within 146 meV. With it, the second pair of levels there lies 55 meV lower than the first, and the third 147 meV lower. The closest fit to one threefold level has a split-off energy of 15 meV. That doesn't count as a value, since unrelated levels can fit so small an energy by chance.", "Without the coupling, the conduction edge isn't a threefold level that lies clear of the other bands, so it gets no split-off energy."]}, "run_times": {"this_property": ["r²SCAN+SOC single point with band energies (12 atoms, 36 k-points, with a search for the band edges over many further k-points): 10 s on 16 vCPUs (AMD EPYC)."]}}